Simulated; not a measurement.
{"formula": "Pb2MgUO6", "space_group": "P2_1/c", "property": "effective masses", "method": {"name": "r²SCAN without spin–orbit coupling or phonons, as the bare bands' conductivity masses, averaged over each edge's carriers at 300 K", "program": "The DFT code and BoltzTraP2 26.3.1"}, "notes": ["A carrier's mass is the harmonic mean over directions.", "The distance to the next band is the least at one k-point, among the states within 0.1 eV of the edge.", "In reality an actinide's 5f bands are much changed by spin–orbit coupling and by correlation, which are left out, so the figures for any edge that is made of them are only a rough guide.", "Coordinates of k are in the reciprocal axes of the conventional cell.", "The remaining notes are on the crystal's structure and ground state.", "Where empty 5f levels set the gap, that in r²SCAN can be far narrower than a hybrid functional's, and we haven't tested it against measurement.", "With spin–orbit coupling a gap in r²SCAN is usually too narrow, so it needn't be nearer the real one than the gap without."], "caution": "Some of these results are doubtful; see the notes after them.", "values": {"electron_mass_mₑ": 11, "electron_masses_by_direction_mₑ": {"at 10° from the normal to the ab plane": 8.3, "along b": 11, "at 10° from a": 20}, "electron_density_of_states_mass_mₑ": 16, "effective_density_of_conduction_states_at_300_K_per_cm3": 1.6e+21, "conduction_bottom_at": "Γ", "distance_to_the_next_conduction_band_eV": 0.0, "hole_mass_mₑ": 0.77, "hole_masses_by_direction_mₑ": {"at 3° from the normal to the ab plane": 1.1, "across that direction": 0.67}, "hole_density_of_states_mass_mₑ": 1.4, "effective_density_of_valence_states_at_300_K_per_cm3": 4.3e+19, "valence_top_at": "zone-boundary point k = (0.5, 0.5, −0.5)", "distance_to_the_next_valence_band_eV": 0.0}, "structure": {"cell": {"a": 5.784, "b": 5.813, "c": 10.135, "beta": 124.03}, "sites": [["Pb", "4e", 0.2256, 0.0373, 0.7414], ["Mg", "2a", 0, 0, 0], ["U", "2d", 0.5, 0, 0.5], ["O", "4e", 0.1831, 0.0218, 0.2481], ["O", "4e", 0.2226, 0.7, 0.0196], ["O", "4e", 0.3253, 0.2154, 0.028]], "relaxed_in": "r²SCAN", "starting_structure": "a calculated one from the Materials Project"}, "ground_state": {"method": "r²SCAN", "program": "dft", "energy_above_hull_meV_per_atom": 40, "magnetic_order": "none"}, "notes_on_the_results": {"notes": ["Two bands meet at the valence top.", "With spin–orbit coupling the conduction bottom is at a point near k = (0.36, 0.5, −0.66), so the electrons' masses may differ from these.", "The gap of these bands, 1.47 eV, is well under HSE06's with spin–orbit coupling, 2.54, so their edges may be other states than the real ones, or have other shapes.", "The remaining notes are on the crystal's structure and ground state.", "Started from a learned potential's guess instead, DFT relaxes the crystal into another form, with space group C2/m and 14.14 Å³ per atom, which is 5 meV per atom lower."], "on_the_method": {"known_error": "We have no test on bands as narrow as its electrons', whose masses depend strongly on the functional, and whose real carriers often hop as small polarons."}}, "run_times": {"this_property": ["r²SCAN single point with band energies, 6 runs (20 atoms, 36 k-points): from 12 s (bands at 63 k-points) to 33 s (bands at 320 k-points) on 16 vCPUs (AMD EPYC), summing to 2.5 min.", "BoltzTraP2, band interpolation and Boltzmann transport (20 atoms, 6 bands, 742 irreducible k-points): 31 s on 4 vCPUs (AMD EPYC).", "Together these used 41 vCPU-minutes."]}}